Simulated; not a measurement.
{"formula": "CaYZnAl", "space_group": "P4mm", "property": "Bader charges", "method": {"name": "r²SCAN, with Bader's analysis of the density", "program": "our DFT code", "known_error": "In our tests on over 100 crystals, our DFT code's and VASP's mean charges of an element differed by 0.01 e in the median, and by about 0.3 e at most, in perchlorates, where our DFT code's match a calculation with all the electrons."}, "notes": ["A Bader charge is not an oxidation state: in a salt it's usually smaller, and in an alloy it also counts how the atoms share the space.", "Our own script averages the atoms' charges, and gives any maximum of the density on a bond between two like atoms of a non-metal or metalloid to those atoms.", "Electrons between the atoms, as in an electride, count as an atom's unless the density has a maximum there."], "caution": "The crystal's structure or ground state is in some doubt; see the notes after the results.", "structure": {"cell": {"a": 3.602, "c": 7.41}, "sites": [["Ca", "1a", 0, 0, 0], ["Y", "1a", 0, 0, 0.4838], ["Zn", "1b", 0.5, 0.5, 0.2555], ["Al", "1b", 0.5, 0.5, 0.7302]], "relaxed_in": "r²SCAN", "starting_structure": "a calculated one from the Alexandria database"}, "values": {"mean_charges_e": {"Ca": 1.28, "Y": 1.42, "Zn": -1.31, "Al": -1.39}, "mean_basin_volumes_Å3": {"Ca": 15.2, "Y": 17.9, "Zn": 29.5, "Al": 33.6}}, "ground_state": {"method": "r²SCAN", "program": "our DFT code", "energy_above_hull_meV_per_atom": 64, "magnetic_order": "ferromagnetic", "kind_of_order_is_decided_in_this_method": false}, "notes_on_the_results": {"notes": ["The remaining notes are on the crystal's structure and ground state.", "The magnetic order is undecided, since the lowest states are too close to rank with confidence. DFT often gives a metal weak moments that the real one lacks, so this one's may not be real."]}, "run_times": {"this_property": ["Our DFT code, r²SCAN single point with Bader charges (4 atoms, 2,250 k-points, spin-polarised): 3.0 min on 4 vCPUs (Intel Xeon)."]}}